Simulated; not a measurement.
{"formula": "BiSb3Te6", "space_group": "R-3m", "property": "point defect", "of": {"defect": "interstitial H"}, "method": {"name": "HSE06 supercell at one k-point, with the atoms held where r²SCAN+rVV10 left them after a search in PBEsol, and corrected for its size", "program": "VASP 6.6.1, with our DFT code for the band gap and the permittivities, and pydefect 0.10.1 for the correction", "known_error": "Hydrogen's levels were 0.09 eV from measured ones on average in eight semiconductors."}, "notes": ["Charges from +1 to −1 were calculated, in a supercell of 60 atoms whose images lie 11.5 Å apart. There, at one mean-value k-point, away from Γ, VASP relaxed eleven defect structures with PBEsol, and then, with r²SCAN+rVV10, the best at each charge that the defect held. A relaxation stops, often at its first step in the second functional, once it is predicted to gain under 4 meV more in the first or 8 meV in the second, and that gain is counted. One that runs out of steps may have up to 50 meV left. The size correction (after Kumagai and Oba) uses a static permittivity of 26 to 154 by axis, from our DFT code's perturbation theory with r²SCAN. That functional gives this crystal a direct gap of only 0.39 eV, so the permittivity is a rough one, from a coarse k-mesh that avoids the points of high symmetry.", "Only its likeliest places were calculated, so a lower one may have been missed. Only the nearest neighbours are listed, so longer bonds may be left out.", "The remaining notes are on the crystal's structure and ground state.", "The ground state's band edges weren't searched for again with spin–orbit coupling, so its gap with that may be too wide. The ground state's two gaps alone don't show whether spin–orbit coupling has inverted the bands.", "Without spin–orbit coupling, the gap in r²SCAN+rVV10 of a compound of Pb, Bi or Po can be far wider than the real one, as it is in PbTe and Bi₂Te₃.", "With spin–orbit coupling a gap in r²SCAN+rVV10 is usually too narrow, unless the bands are inverted, so it needn't be nearer the real one than the gap without."], "caution": "Some of these results are doubtful; see the notes after them.", "values": {"host_band_gap_eV": 0.52, "stable_charges": [1, -1], "transition_levels": [{"charges": "+1/-1", "above_valence_band_eV": 0.41, "below_conduction_band_eV": 0.11}]}, "structure": {"cell": {"a": 8.628, "c": 31.106}, "sites": [["Bi", "6c", 0, 0, 0.3984], ["Sb", "18h", 0.1659, 0.8341, 0.9363], ["Te", "3a", 0, 0, 0], ["Te", "6c", 0, 0, 0.2162], ["Te", "9e", 0.5, 0, 0], ["Te", "18h", 0.1621, 0.8379, 0.1192]], "relaxed_in": "r²SCAN+rVV10", "starting_structure": "an ordered model of a disordered alloy, made by putting other elements into a structure from the Materials Project or the Crystallography Open Database and relaxing it with the learned potential PET-OMat"}, "ground_state": {"method": "r²SCAN+rVV10", "program": "our DFT code", "energy_above_hull_meV_per_atom": 0, "magnetic_order": "none"}, "notes_on_the_results": {"notes": ["VASP then ran HSE06 on three of the defect's structures and on the perfect cell, with the atoms held. Those are the states that were stable in r²SCAN or might become so, and the hybrid hasn't tested any other charge. The valence-band top is the perfect cell's highest level, moved by r²SCAN's step from its k-point to the true top, and the gap of 0.5 eV is HSE06's by our DFT code. These values leave out spin–orbit coupling, which narrows the ground state's gap by 0.20 eV.", "As the Fermi level rises through the gap, the defect's charge goes from +1 to −1. (+1/−1) lies 0.41 eV above the valence-band top and 0.11 eV below the conduction-band bottom. It takes more than one electron at once (negative U), and there the charge 0 lies 0.11 eV higher by a hydrogen-like estimate.", "Counting from the valence-band top, the study from r²SCAN+rVV10's energies, in the same gap, has (+1/−1) at 0.41 eV.", "At a charge of +1, it has 2 Te at 1.91 to 1.97 Å. At a charge of −1, it has 1 Sb at 1.78 Å.", "The level (+1/−1) lies so near the conduction-band bottom that the charge −1 may not be stable."]}, "run_times": {"this_property": ["Our DFT code, r²SCAN single point (20 atoms, 16 k-points): 11 s on 4 vCPUs (AMD EPYC).", "Our DFT code, r²SCAN single point (20 atoms, 108 k-points): 8 s on 16 vCPUs (AMD EPYC).", "Our DFT code, r²SCAN single point with band energies, 3 runs (20 atoms, 49 k-points): from 10 s (bands at 14 k-points) to 16 s (bands at 39 k-points) on 16 vCPUs (AMD EPYC), summing to 37 s.", "Our DFT code, r²SCAN single point with band energies (20 atoms, 36 k-points, bands at 4 k-points): 14 s on 4 vCPUs (AMD EPYC).", "Our DFT code, HSE06 single point with band energies (20 atoms, 25 k-points, bands at 5 k-points): 3.6 min on 32 vCPUs (AMD EPYC).", "Our DFT code, r²SCAN DFPT permittivity and Born charges with their ground state (20 atoms, 16 k-points): 5.5 min on 16 vCPUs (AMD EPYC).", "Our DFT code, r²SCAN DFPT Γ-point phonons with their ground state (20 atoms, 16 k-points): 32 min on 16 vCPUs (AMD EPYC).", "pydefect, finite-size charge corrections, 13 runs: 2 to 3 s each on 4 vCPUs, summing to 30 s.", "Its runs, timed or not, include those on the perfect crystal, and the semilocal search for the defect's structures."]}}